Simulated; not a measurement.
{"formula": "K2CeTbTe4", "space_group": "P2/m", "property": "refractive index and optical absorption", "method": {"name": "r²SCAN+rVV10 by independent particles, moved to HSE06's gap, without excitons, local fields, phonons or spin–orbit coupling", "program": "our DFT code", "known_error": "We have no test on magnets or with 4f electrons held in the core, and in our tests on 54 other crystals with direct gaps over 1.2 eV, it missed the refractive index measured below the gap by 3% on average."}, "notes": ["Spin–orbit coupling, which is left out, splits a partly filled f shell, and may change the gap and this spectrum markedly.", "Spin–orbit coupling, which is left out, may lower the onsets.", "The onsets share the error of HSE06's gap. We have no test on such magnets, and in our tests on 44 magnetic insulators of 3d metals HSE06 missed the measured gap by 0.7 eV on average.", "The remaining notes are on the crystal's structure and ground state.", "Tb is calculated as trivalent, with its 4f electrons held in the core, so their moment and levels are left out. Its PAW file is pslibrary's, regenerated with an added f projector that was set by agreement with VASP.", "r²SCAN leaves the 4f electron of trivalent Ce at the Fermi level, which can make an insulator a metal. A partly filled 4f shell has several states in r²SCAN, and a calculation can end in one that is up to 0.1 eV per atom above the lowest.", "The ground state's values with spin–orbit coupling are our DFT code's without it, plus the changes that VASP finds in r²SCAN, since our DFT code can't add it with our PAW files that hold 4f electrons in the core.", "r²SCAN+rVV10 can choose the wrong magnetic order, or give one to a crystal that really has none."], "caution": "Some of these results are doubtful; see the notes after them.", "structure": {"cell": {"a": 7.897, "b": 4.555, "c": 8.506, "beta": 107.98}, "sites": [["K", "1a", 0, 0, 0], ["K", "1e", 0.5, 0.5, 0], ["Ce", "1f", 0, 0.5, 0.5], ["Tb", "1g", 0.5, 0, 0.5], ["Te", "2m", 0.2469, 0, 0.7171], ["Te", "2n", 0.2696, 0.5, 0.2866]], "relaxed_in": "r²SCAN+rVV10", "starting_structure": "a calculated one from the Alexandria database"}, "values": {"refractive_index_at_long_wavelengths": 2.36, "electronic_permittivity": 5.56, "refractive_index_at_589_nm": 2.54, "refractive_index_at_589_nm_by_polarisation": {"perpendicular to the ab plane": 2.39, "along b": 2.61, "along a": 2.62}, "birefringence_at_long_wavelengths": 0.149, "birefringence_at_589_nm": 0.224, "abbe_number": null, "onset_of_direct_absorption_at_1_per_μm_eV": 3.05, "onset_above_band_gap_eV": 1.01, "onset_of_direct_absorption_at_10_per_μm_eV": 3.5, "direct_absorption_at_589_nm_per_μm": 0.25, "efficiency_of_an_ideal_solar_cell_0.5_μm_thick_by_direct_absorption_percent": 7.3}, "ground_state": {"method": "r²SCAN+rVV10", "program": "our DFT code", "energy_above_hull_meV_per_atom": 3, "magnetic_order_without_the_4f_moments_of_Tb": "antiferromagnetic", "kind_of_order_is_decided_in_this_method": false}, "notes_on_the_results": {"notes": ["Every transition is moved up by 1.03 eV, which makes the least direct gap 2.04 eV, as in HSE06. That is also its band gap.", "The transition across r²SCAN+rVV10's least direct gap is weak: its Kane energy 2|p|²/m is 0.02 eV, as a mean over polarisations. That is summed over the 2 transitions within about 0.03 eV of the lowest. The first transition at that point whose mean Kane energy is 1 eV or more lies 1.40 eV higher.", "Direct absorption that is under 1 per μm, but can still matter in a thick piece, begins at the least direct gap of 2.04 eV.", "Some polarisation reaches 1 per μm at 3.02 eV, and at 3.23 eV all of them do, a spread of 0.21 eV. The first polarisation lies along b and the last nearly perpendicular to the ab plane, 90° apart.", "Up to 9 eV, the mean ε₂, smoothed by 0.1 eV, has peaks of 10 at 3.9 eV and 8.6 at 6.2 eV.", "Light of 589 nm lies above the direct gap, so the index there is the real part of a complex one, which we haven't tested and which can change fast with the wavelength. The mean index rises by 0.1515 from 656 to 486 nm, for an Abbe number of 10.2, which doesn't count, since the crystal absorbs at or near those wavelengths.", "Sunlight (AM1.5G) offers 13.7 mA/cm² above the band gap of 2.04 eV, of which a film 500 nm thick on a mirror, with no reflection at its front, absorbs 4.6. With only the radiative loss of a perfect absorber with that gap, a film's efficiency would be 7.3%. That is as uncertain as the absorption near the edge.", "The shift exceeds the gap that it corrects, so the strength of the absorption near the edge is uncertain. Where that absorption is strong, the index is uncertain too, even at long wavelengths. In a magnet one shift for all transitions is crude, and those within an ion's own shell, which colour many such crystals, are missing. If p, d or f levels of Te form a band edge, spin–orbit coupling mixes them, which can brighten a weak or forbidden transition, though not one that parity forbids, and can shrink the spread between polarisations. The 4f electrons of Tb are held in the core, so every transition from or to them is missing, and the real crystal can absorb light below these onsets. r²SCAN+rVV10 misplaces the f levels of Ce, so the transitions from or to them are unreliable.", "The remaining notes are on the crystal's structure and ground state.", "The magnetic order is undecided, since the lowest states are too close to rank with confidence.", "Beside the open 4f shell of trivalent Ce, the gap in r²SCAN+rVV10 usually opens at the 4f levels, and one of this size was typically a third of HSE06's in our tests."]}, "run_times": {"this_property": ["Our DFT code, HSE06 single point with band energies (16 atoms, 16 k-points, bands at 4 k-points, spin-polarised): 14 min on 16 vCPUs (Intel Xeon).", "Our DFT code, r²SCAN+rVV10 single point with independent-particle optics, 2 runs (16 atoms, 72 k-points, spin-polarised): 89 s (1 k-point for the optics, 62 empty bands) and 26 min (133 empty bands, k·p interpolation between the k-points) on 16 vCPUs (AMD EPYC).", "Together these used 11 vCPU-hours."]}}